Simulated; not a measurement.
{"formula": "SnGe7Te8", "space_group": "R3m", "property": "surface energy and band edges", "of": {"face": "(0 1 -1 2)", "terminations": ["SnGe3, with 4 Te at 0.19 Å beneath it as cut", "3 Te, with Te at 0.10 Å beneath it as cut"]}, "method": {"name": "r²SCAN+rVV10 on a slab", "program": "dft"}, "notes": ["The slab's two sides differ, so its energy and stress are their means, and any pair of numbers is in the order of the terminations.", "The slab is bare and stoichiometric. A learned potential (PET-OMat) chose its cut.", "The values leave out spin–orbit coupling.", "The remaining notes are on the crystal's structure and ground state.", "The ground state's two gaps alone don't show whether spin–orbit coupling has inverted the bands."], "caution": "Some of these results are doubtful; see the notes after them.", "structure": {"cell": {"a": 8.415, "c": 21.837}, "sites": [["Sn", "3a", 0, 0, 0], ["Ge", "3a", 0, 0, 0.4979], ["Ge", "9b", 0.1672, 0.8328, 0.3267], ["Ge", "9b", 0.1662, 0.8338, 0.8279], ["Te", "3a", 0, 0, 0.2611], ["Te", "3a", 0, 0, 0.7614], ["Te", "9b", 0.1619, 0.8381, 0.5923], ["Te", "9b", 0.1685, 0.8315, 0.0964]], "relaxed_in": "r²SCAN+rVV10", "starting_structure": "an ordered model of a disordered alloy, made by putting other elements into a structure from the Materials Project or the Crystallography Open Database and relaxing it with the learned potential PET-OMat", "slab": {"atoms": 48, "thickness_A": 18.2, "surface_cell": {"a": 8.42, "b": 8.75, "gamma": 90.0}}}, "values": {"mean_surface_energy_J_per_m2": null, "ionisation_energy_eV": null, "electron_affinity_eV": null}, "ground_state": {"method": "r²SCAN+rVV10", "program": "dft", "energy_above_hull_meV_per_atom": 30, "magnetic_order": "none"}, "notes_on_the_results": {"notes": ["As cut, the slab seems to have an electric field inside, from a polar cut or from charge that passes between its sides, and it wasn't relaxed. Another termination of this face needn't have one. Such a field tilts a slab's levels, and makes its energy depend on its thickness. So its figures are unreliable, and none is given as a value.", "The cut breaks 4.1 Ge–Te (2.82 to 2.83 Å) and 1.4 Sn–Te (2.98 Å) bonds per nm², besides 5.4 Ge–Te (3.26 to 3.30 Å) contacts, for the two new faces together.", "The remaining notes are on the crystal's structure and ground state.", "In r²SCAN+rVV10, a gap as narrow as this crystal's is often half the real one, or less."], "on_the_method": {"known_error": "None applies, since it gives no value."}}, "run_times": {"this_property": ["The learned potential PET-OMat, first guess at the structure, which DFT may not use (16 atoms): 10 s on 4 vCPUs (Intel Xeon).", "The learned potential PET-OMat, screening and relaxations of candidate slabs, 5 runs (at most 128 atoms): from 44 s (1 face) to 3.5 min (13 faces) on 16 vCPUs, summing to 7.8 min.", "r²SCAN+rVV10 single point, 29 runs: from 15 s (48 atoms, 4 k-points, cell with vacuum) to 6.6 min (96 atoms, 28 k-points, cell with vacuum) on 16 vCPUs, summing to 48 min.", "r²SCAN+rVV10 single point, 6 runs: from 32 s (16 atoms, 80 k-points) to 2.8 min (32 atoms, 40 k-points) on 4 vCPUs, summing to 8.1 min.", "r²SCAN+rVV10 relaxation in a fixed cell (48 atoms, 9 k-points, cell with vacuum, 5 steps): 6 s on one H100 GPU.", "r²SCAN+rVV10 relaxation in a fixed cell, 7 runs (cell with vacuum): from 58 s (48 atoms, 9 k-points, 5 steps) to 3.3 min (80 atoms, 9 k-points, 6 steps) on 16 vCPUs (AMD EPYC), summing to 14 min.", "r²SCAN+rVV10 single point with band energies, 4 runs (80 atoms, cell with vacuum): from 4.2 min (12 k-points, bands at 17 k-points) to 5.0 min (8 k-points, bands at 15 k-points) on 16 vCPUs, summing to 18 min.", "r²SCAN+rVV10 single point with band energies (16 atoms, 50 k-points, bands at 1 k-point): 17 s on 4 vCPUs (AMD EPYC).", "HSE06 single point with band energies (16 atoms, 50 k-points, bands at 3 k-points): 63 s on 16 vCPUs (AMD EPYC).", "HSE06 single point, 4 runs (48 atoms, 4 k-points, cell with vacuum): 31 to 87 min each on 32 vCPUs (AMD EPYC), summing to 4.2 h.", "Together these used 158 vCPU-hours and 6 s of an H100.", "These runs were for 9 cuts of its faces together."]}}